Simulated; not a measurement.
{"formula": "ScPd6Au5", "space_group": "Immm", "property": "Mössbauer parameters", "of": {"nucleus": "197Au"}, "method": {"name": "r²SCAN", "program": "dft", "known_error": "Those of linear gold(I) were 11 to 38% too small, and those of square-planar gold(III) up to 1.9 mm/s off, most of all where the measured one is near zero."}, "notes": ["Spin–orbit coupling is left out, which can move the gradients at and beside Au. In our tests it moved some heavy elements' by next to nothing, and Bi's in Bi₂Se₃ by over half.", "Where the asymmetry is near 1, the signs and Vzz's axis say little."], "caution": "Some of these results are doubtful; see the notes after them.", "structure": {"cell": {"a": 4.135, "b": 7.678, "c": 12.276}, "sites": [["Sc", "2a", 0, 0, 0], ["Pd", "4h", 0, 0.252, 0.5], ["Pd", "8l", 0, 0.2482, 0.1654], ["Au", "2d", 0.5, 0, 0.5], ["Au", "4i", 0, 0, 0.3332], ["Au", "4j", 0.5, 0, 0.1648]], "relaxed_in": "r²SCAN", "starting_structure": "a calculated one from the Alexandria database"}, "values": {"sites": {"Au1": {"isomer_shift_mm_per_s": null, "quadrupole_splitting_mm_per_s": 0.12, "Vzz_1e21_V_per_m2": 1.02, "asymmetry": 0.99}, "Au2": {"isomer_shift_mm_per_s": null, "quadrupole_splitting_mm_per_s": -0.13, "Vzz_1e21_V_per_m2": -1.12, "asymmetry": 0.84, "Vzz_axis": "along b"}, "Au3": {"isomer_shift_mm_per_s": null, "quadrupole_splitting_mm_per_s": -0.81, "Vzz_1e21_V_per_m2": -7.37, "asymmetry": 0.42, "Vzz_axis": "along b"}}}, "ground_state": {"method": "r²SCAN", "program": "dft", "energy_above_hull_meV_per_atom": 0, "magnetic_order": "none"}, "notes_on_the_results": {"notes": ["The parameters are for atoms at rest. Velocities are for the γ ray of 77.3 keV. The splitting has the sign of eQVzz, for the ground level's tabulated quadrupole moment Q of +547 mb (Stone, IAEA, INDC(NDS)-0833, 2021). A site's number counts its element's sites in the structure's order.", "At Au1 the isomer shift comes out as +0.65 mm/s.", "At Au1, a coarser mesh of k-points changes the quadrupole splitting by 0.02 mm/s.", "At Au1 the asymmetry is so near 1 that the quadrupole splitting and Vzz have no sign.", "At Au2 the isomer shift comes out as +0.67 mm/s.", "At Au2, a coarser mesh of k-points changes the quadrupole splitting by 0.02 mm/s.", "At Au3 the isomer shift comes out as +2.07 mm/s.", "By Löwdin's projections in the DFT code, Au1's d orbitals hold 9.75 electrons, and dxy + dx²−y² − (dxz + dyz)/2 − dz² is +0.01, with z along the axis of Vzz; Au2's d orbitals hold 9.73 electrons, and dxy + dx²−y² − (dxz + dyz)/2 − dz² is +0.01, with z along the axis of Vzz; Au3's d orbitals hold 9.70 electrons, and dxy + dx²−y² − (dxz + dyz)/2 − dz² is −0.02, with z along the axis of Vzz. These counts move charge from anions to cations, so they compare only between sites with like neighbours, and to about 0.03 electron. A positive imbalance makes Vzz more positive, but uneven p orbitals, which aren't counted, often outweigh it.", "The isomer shift is against a source in Pt, from the density at the nucleus by a straight line that is fitted to the measured shifts of 12 sites. It misses those by nearly a fifth of their range, so the shift isn't given as a value."]}, "run_times": {"this_property": ["r²SCAN single point with electric field gradients (12 atoms, 1,080 k-points): 83 s on 4 vCPUs (Intel Xeon).", "r²SCAN single point with electric field gradients on a coarser k-mesh as a check (12 atoms, 480 k-points): 45 s on 4 vCPUs (Intel Xeon).", "r²SCAN single point (12 atoms, 540 k-points): 16 s on 16 vCPUs (AMD EPYC).", "Together these used 13 vCPU-minutes."]}}